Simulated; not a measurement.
{"case": "Cu as an interstitial at the interface of Ge on Si(110)", "method": "The results below are calculated by density functional theory, and not measured. Each follows the name of its functional. The learned potential PET-MAD relaxed 132 starting structures. From its lowest, the roomiest holes, forms found in other regions and displacements of the best, r²SCAN in our DFT code (PAW, 500 eV, Gaussian smearing of 0.1 eV) relaxed 51 to 0.02 eV/Å on a shifted 3×3 k-mesh, and gave the listed sites' values on 9×6. The cell keeps the clean superlattice's size. HSE06, also in our DFT code, ran on the whole cell at r²SCAN's structures. Its value is its difference from r²SCAN on 3×3, added to r²SCAN's. Taking that on 2×2 instead moves the energies and shifts that are given by up to 0.04 eV. Band edges are the bulk crystal's in the same functional, placed in the cell by the potential at its atoms. For the lower density, only each region's lowest site, and any undistorted rival of a distorted one, were relaxed again by r²SCAN in a wider cell, with spin where they had it and values on 4×4. The meshes leave a change of under about 0.03 eV between the densities unresolved. A site has spin only where a moment is given. Nothing has spin–orbit coupling.", "check_against_measurements": "Eight partition energies, of B, P and As between Si or Ge and SiGe and of Be and Zn at junctions on GaAs and InP, were compared with values worked out from measured concentrations, after scaling to the measured alloy where that differed. r²SCAN had the preferred side right in all eight and missed them by 0.05 eV (root mean square), and HSE06 by 0.07 eV, against 0.12 eV for guessing no preference. Arsenic was tested only against Ge, and the values on Si are means over two ordered alloys, of which that with 25% Ge gave P no preference. No measurement tested the segregation energies to the interface itself, the shifts, the offsets, any interstitial, any other dopant or host, or any other sort of junction.", "numerical_checks": "In 13 cases at such junctions, r²SCAN single points in VASP came within 0.02 eV of our DFT code's for one segregation energy each and any shift, and a finer k-mesh moved those by up to 0.02 eV. A longer search found no lower site for that energy. In eight more, with Li, Na, Cu, Br, Tl, Pb, Sc and Cd, r²SCAN in VASP came within 0.03 eV.", "limits": "This is one ordered interface at 0 K, with one dopant atom in each cell. It has no steps, dislocations, vacancies, clusters or second phases, which can dominate a real sample, and nothing tests whether so much of the dopant would dissolve.", "interface": "Calculated figures here are r²SCAN's, unless another method is named. The cell is a coherent (110) superlattice of 27 Å of Si and 29 Å of Ge, in the diamond structure, at r²SCAN's lattice constant of Si (a = 5.444 Å). The Ge is compressed by 4.1% in the plane. In r²SCAN the clean cell has a gap of only 0.04 eV on a k-mesh through Γ, so a small shift of the bands can move charge between the layers. The strained Ge's own valence and conduction bands overlap slightly in r²SCAN. The atoms and the period were relaxed in r²SCAN from the ideal lattice's sites. No intermixed or stepped interface was tried, and there are no dislocations.", "definitions": "The segregation energy is that of the cell with Cu on the lowest site found at the interface, less that with it on the lowest found in one side's interior, both as an interstitial. It is negative where the dopant prefers the interface, which reaches from about 3.9 Å under the boundary to 4.1 Å over it. The boundary is the height at which Si, below, meets Ge. The energies in sites count from that lowest site at the interface. Every cell is neutral and has one dopant, so in an interior too the dopants form a sheet. Its carriers can pass to the other side, 1 to 2 nm away, so that reference isn't a bulk crystal's at a set Fermi level. The shift is the rise that the dopant gives to the bands of Ge against those of Si, from the electrostatic potential at each side's deep atoms, followed along its slope to the boundary. Only one of the cell's two interfaces is doped. An offset is the edge of Ge less that of Si. Cu was also tried in place of Ge or Si, with DFT only where the potential put that near the lowest. Sites that replace different atoms are compared at the chemical potentials that the crystals Si and Ge set.", "warnings": ["Some of these results are doubtful; see the notes after them."], "dopant_density_in_1e14_per_cm2": 1.59, "segregation_energy_eV": {"from the interior of Si": {"r2SCAN": 0.03, "HSE06": 0.04}, "from the interior of Ge": {"r2SCAN": -0.45, "HSE06": -0.27}}, "band_offset_shift_eV": {"r2SCAN": null, "HSE06": null}, "lowest_site_at_the_interface": {"relaxed_in": "r2SCAN", "place": "the interface", "sort": "as an interstitial", "height_over_the_boundary_A": -3.0, "neighbours": "10 Si at 2.40 to 2.77 Å"}, "partition_energy_eV": {"inside Ge less inside Si": {"r2SCAN": 0.48, "HSE06": 0.3}}, "band_offsets_eV": {"r2SCAN": {"clean": {"valence": 0.85, "conduction": 0.02}}, "HSE06": {"clean": {"valence": 0.9, "conduction": -0.02}}}, "at_a_lower_density_in_r2SCAN": {"dopant_density_in_1e14_per_cm2": 0.8, "segregation_energy_eV": {"from the interior of Si": 0.03, "from the interior of Ge": -0.39}, "band_offset_shift_eV": null, "neighbours_at_the_interface": "10 Si at 2.40 to 2.76 Å"}, "over_all_sorts_of_site_in_r2SCAN": {"lowest_sort": {"at the interface": "in place of Ge", "inside Si": "as an interstitial", "inside Ge": "in place of Ge"}, "segregation_energy_eV": {"from the interior of Si": -0.23, "from the interior of Ge": 0.12}, "band_offset_shift_eV": null}, "sites": [{"relaxed_in": "r2SCAN", "place": "the interior of Si", "sort": "as an interstitial", "height_over_the_boundary_A": -14.4, "neighbours": "10 Si at 2.41 to 2.74 Å", "counts_as_the_interface": false, "energy_eV": {"r2SCAN": -0.03}}, {"relaxed_in": "r2SCAN", "place": "the interior of Si", "sort": "as an interstitial", "height_over_the_boundary_A": -12.5, "neighbours": "10 Si at 2.42 to 2.74 Å", "counts_as_the_interface": false, "energy_eV": {"r2SCAN": -0.03, "HSE06": -0.04}}, {"relaxed_in": "r2SCAN", "place": "the interface", "sort": "as an interstitial", "height_over_the_boundary_A": -3.0, "neighbours": "10 Si at 2.40 to 2.77 Å", "counts_as_the_interface": true, "energy_eV": {"r2SCAN": 0.0, "HSE06": 0.0}, "band_offset_shift_eV": {"r2SCAN": null, "HSE06": null}}, {"relaxed_in": "r2SCAN", "place": "the interface", "sort": "as an interstitial", "height_over_the_boundary_A": -1.2, "neighbours": "7 Si at 2.35 to 2.78 Å and 1 Ge at 2.66 Å", "counts_as_the_interface": true, "energy_eV": {"r2SCAN": 0.13, "HSE06": 0.11}, "band_offset_shift_eV": {"r2SCAN": null, "HSE06": null}}, {"relaxed_in": "r2SCAN", "place": "the interface", "sort": "as an interstitial", "height_over_the_boundary_A": 0.8, "neighbours": "3 Si at 2.32 to 2.66 Å and 4 Ge at 2.45 to 2.65 Å", "counts_as_the_interface": true, "energy_eV": {"r2SCAN": 0.35}, "band_offset_shift_eV": {"r2SCAN": null}}, {"relaxed_in": "r2SCAN", "place": "the interface", "sort": "as an interstitial", "height_over_the_boundary_A": 3.0, "neighbours": "8 Ge at 2.46 to 2.88 Å", "counts_as_the_interface": true, "energy_eV": {"r2SCAN": 0.47}, "band_offset_shift_eV": {"r2SCAN": null}}, {"relaxed_in": "r2SCAN", "place": "the second atomic layer of Ge", "sort": "in place of Ge", "height_over_the_boundary_A": 3.1, "neighbours": "4 Ge at 2.29 to 2.34 Å", "replaces_atom": 91, "counts_as_the_interface": true, "energy_eV": {"r2SCAN": -0.26, "HSE06": 0.05}, "band_offset_shift_eV": {"r2SCAN": null, "HSE06": null}}, {"relaxed_in": "r2SCAN", "place": "the interior of Ge", "sort": "in place of Ge", "height_over_the_boundary_A": 13.3, "neighbours": "4 Ge at 2.29 to 2.32 Å", "replaces_atom": 121, "counts_as_the_interface": false, "energy_eV": {"r2SCAN": -0.38}}, {"relaxed_in": "r2SCAN", "place": "the interior of Ge", "sort": "as an interstitial", "height_over_the_boundary_A": 13.3, "neighbours": "9 Ge at 2.46 to 2.92 Å", "counts_as_the_interface": false, "energy_eV": {"r2SCAN": 0.45, "HSE06": 0.27}}, {"relaxed_in": "r2SCAN", "place": "the interior of Ge", "sort": "as an interstitial", "height_over_the_boundary_A": 15.3, "neighbours": "9 Ge at 2.46 to 2.92 Å", "counts_as_the_interface": false, "energy_eV": {"r2SCAN": 0.45}}], "change_in_an_electrons_potential_energy": {"about": "In r²SCAN, with the dopant on that lowest site: the median over the other atoms in slices of 4 Å, against the deep atoms of Si.", "height_over_the_boundary_A": [-25, -21, -17, -13, -10, -6, -2, 2, 6, 10, 14, 18, 23, 27], "eV": [0.01, 0.01, 0.01, 0.01, -0.02, -0.09, -0.22, -0.08, -0.05, -0.03, -0.02, -0.01, 0.0, 0.0]}, "why_null": ["For r²SCAN's shift, HSE06's shift, the lower density's shift, the shift over all sorts of site and a shift in sites: the doped cell has a partly filled band or bent bands, so that the shift depends on where it's read."], "structures": {"about": "Cartesian positions in Å, both relaxed in r²SCAN. The doped one has the lowest site at the interface, and began from PET-MAD's relaxed structure. Atoms count from 1.", "cell": [[6.668, 0.0, 0.0], [0.0, 9.4299, 0.0], [0.0, 0.0, 55.6069]], "boundary_z": 26.69, "clean": ["Si -0.008 0.008 0.714", "Si 2.214 3.151 0.714", "Si 4.436 6.295 0.714", "Si 4.455 8.639 0.714", "Si 0.010 2.352 0.714", "Si 2.232 5.495 0.714", "Si 1.113 8.643 2.623", "Si 3.336 2.357 2.623", "Si 5.559 5.500 2.623", "Si 3.331 0.003 2.623", "Si 5.554 3.147 2.623", "Si 1.109 6.290 2.623", "Si 4.445 8.645 4.545", "Si -0.001 2.358 4.545", "Si 2.222 5.502 4.545", "Si -0.001 0.001 4.545", "Si 2.222 3.145 4.545", "Si 4.444 6.288 4.545", "Si 3.334 0.001 6.469", "Si 5.557 3.144 6.469", "Si 1.111 6.287 6.470", "Si 1.111 8.645 6.469", "Si 3.333 2.359 6.469", "Si 5.556 5.502 6.469", "Si -0.001 0.000 8.394", "Si 2.222 3.144 8.394", "Si 4.445 6.287 8.394", "Si 4.444 8.645 8.394", "Si -0.001 2.358 8.394", "Si 2.222 5.501 8.394", "Si 1.110 8.644 10.318", "Si 3.333 2.358 10.318", "Si 5.556 5.501 10.318", "Si 3.333 0.000 10.319", "Si 5.556 3.143 10.319", "Si 1.111 6.287 10.319", "Si 4.444 8.644 12.243", "Si -0.001 2.357 12.243", "Si 2.222 5.501 12.243", "Si 0.000 0.000 12.243", "Si 2.223 3.144 12.243", "Si 4.445 6.287 12.243", "Si 3.333 0.000 14.168", "Si 5.556 3.143 14.168", "Si 1.110 6.286 14.168", "Si 1.110 8.644 14.168", "Si 3.332 2.357 14.168", "Si 5.555 5.501 14.168", "Si -0.001 0.000 16.092", "Si 2.222 3.143 16.092", "Si 4.445 6.287 16.092", "Si 4.444 8.644 16.092", "Si -0.001 2.357 16.092", "Si 2.222 5.501 16.092", "Si 1.110 8.644 18.017", "Si 3.333 2.357 18.017", "Si 5.555 5.500 18.017", "Si 3.333 0.000 18.017", "Si 5.556 3.143 18.016", "Si 1.111 6.286 18.017", "Si 4.444 8.644 19.941", "Si -0.001 2.357 19.941", "Si 2.221 5.500 19.941", "Si -0.001 -0.001 19.941", "Si 2.222 3.143 19.941", "Si 4.444 6.286 19.941", "Si 3.334 0.000 21.865", "Si 5.556 3.143 21.866", "Si 1.110 6.287 21.866", "Si 1.111 8.644 21.865", "Si 3.334 2.357 21.865", "Si 5.556 5.500 21.865", "Si -0.004 0.001 23.787", "Si 2.219 3.144 23.787", "Si 4.442 6.288 23.787", "Si 4.447 8.641 23.787", "Si 0.001 2.354 23.787", "Si 2.224 5.498 23.788", "Si 1.119 8.637 25.697", "Si 3.342 2.350 25.696", "Si 5.565 5.492 25.696", "Si 3.324 0.006 25.696", "Si 5.546 3.148 25.696", "Si 1.101 6.293 25.696", "Ge 4.414 8.664 27.679", "Ge -0.031 2.378 27.678", "Ge 2.192 5.520 27.678", "Ge 0.029 -0.022 27.678", "Ge 2.251 3.121 27.678", "Ge 4.474 6.265 27.678", "Ge 3.356 -0.017 29.737", "Ge 5.579 3.126 29.737", "Ge 1.133 6.270 29.737", "Ge 1.086 8.660 29.737", "Ge 3.309 2.374 29.737", "Ge 5.531 5.516 29.737", "Ge 0.020 -0.015 31.788", "Ge 2.242 3.128 31.788", "Ge 4.465 6.271 31.787", "Ge 4.422 8.659 31.788", "Ge -0.024 2.372 31.788", "Ge 2.199 5.515 31.788", "Ge 1.089 8.659 33.836", "Ge 3.311 2.373 33.836", "Ge 5.534 5.515 33.836", "Ge 3.354 -0.014 33.837", "Ge 5.576 3.128 33.837", "Ge 1.131 6.272 33.836", "Ge 4.422 8.659 35.885", "Ge -0.023 2.372 35.886", "Ge 2.199 5.515 35.885", "Ge 0.019 -0.015 35.885", "Ge 2.242 3.128 35.885", "Ge 4.465 6.272 35.885", "Ge 3.354 -0.015 37.935", "Ge 5.577 3.128 37.935", "Ge 1.131 6.272 37.934", "Ge 1.089 8.659 37.934", "Ge 3.311 2.372 37.935", "Ge 5.533 5.516 37.934", "Ge 0.020 -0.015 39.984", "Ge 2.243 3.128 39.984", "Ge 4.465 6.272 39.984", "Ge 4.423 8.659 39.984", "Ge -0.023 2.372 39.984", "Ge 2.199 5.515 39.984", "Ge 1.089 8.659 42.033", "Ge 3.311 2.372 42.033", "Ge 5.534 5.515 42.033", "Ge 3.354 -0.015 42.033", "Ge 5.577 3.128 42.033", "Ge 1.131 6.272 42.033", "Ge 4.423 8.659 44.082", "Ge -0.022 2.372 44.082", "Ge 2.200 5.516 44.082", "Ge 0.021 -0.015 44.083", "Ge 2.243 3.128 44.082", "Ge 4.466 6.272 44.082", "Ge 3.355 -0.015 46.131", "Ge 5.578 3.128 46.132", "Ge 1.132 6.272 46.132", "Ge 1.090 8.659 46.132", "Ge 3.312 2.372 46.131", "Ge 5.534 5.515 46.131", "Ge 0.022 -0.014 48.181", "Ge 2.244 3.128 48.180", "Ge 4.466 6.272 48.180", "Ge 4.424 8.659 48.180", "Ge -0.021 2.373 48.180", "Ge 2.201 5.516 48.180", "Ge 1.091 8.659 50.229", "Ge 3.313 2.373 50.229", "Ge 5.535 5.516 50.229", "Ge 3.356 -0.015 50.229", "Ge 5.579 3.128 50.229", "Ge 1.133 6.271 50.229", "Ge 4.422 8.661 52.279", "Ge -0.023 2.374 52.279", "Ge 2.199 5.518 52.279", "Ge 0.024 -0.016 52.279", "Ge 2.247 3.127 52.279", "Ge 4.469 6.270 52.279", "Ge 3.365 -0.020 54.339", "Ge 5.587 3.122 54.339", "Ge 1.142 6.266 54.339", "Ge 1.082 8.665 54.339", "Ge 3.305 2.379 54.339", "Ge 5.527 5.522 54.339"], "doped": ["Si -0.019 0.012 0.665", "Si 2.203 3.156 0.665", "Si 4.426 6.299 0.665", "Si 4.445 8.642 0.665", "Si 0.000 2.356 0.665", "Si 2.222 5.499 0.665", "Si 1.105 8.647 2.573", "Si 3.328 2.361 2.572", "Si 5.550 5.504 2.573", "Si 3.322 0.007 2.573", "Si 5.545 3.151 2.572", "Si 1.099 6.294 2.573", "Si 4.437 8.649 4.493", "Si -0.008 2.362 4.492", "Si 2.215 5.506 4.493", "Si -0.009 0.006 4.493", "Si 2.214 3.149 4.493", "Si 4.437 6.292 4.493", "Si 3.326 0.005 6.416", "Si 5.549 3.149 6.415", "Si 1.103 6.292 6.416", "Si 1.104 8.649 6.416", "Si 3.326 2.363 6.416", "Si 5.549 5.506 6.416", "Si -0.007 0.005 8.340", "Si 2.216 3.149 8.339", "Si 4.438 6.292 8.340", "Si 4.438 8.649 8.340", "Si -0.007 2.362 8.337", "Si 2.215 5.506 8.340", "Si 1.104 8.649 10.263", "Si 3.328 2.363 10.261", "Si 5.550 5.506 10.263", "Si 3.327 0.005 10.263", "Si 5.550 3.149 10.259", "Si 1.104 6.292 10.263", "Si 4.439 8.649 12.187", "Si -0.005 2.362 12.181", "Si 2.216 5.506 12.187", "Si -0.007 0.005 12.186", "Si 2.217 3.149 12.184", "Si 4.439 6.292 12.187", "Si 3.327 0.005 14.110", "Si 5.551 3.149 14.102", "Si 1.104 6.292 14.110", "Si 1.104 8.649 14.110", "Si 3.329 2.362 14.107", "Si 5.550 5.507 14.111", "Si -0.009 0.005 16.032", "Si 2.218 3.149 16.028", "Si 4.436 6.292 16.034", "Si 4.437 8.649 16.034", "Si -0.003 2.362 16.021", "Si 2.215 5.504 16.033", "Si 1.102 8.646 17.955", "Si 3.332 2.363 17.949", "Si 5.546 5.508 17.959", "Si 3.323 0.006 17.958", "Si 5.546 3.152 17.932", "Si 1.099 6.291 17.955", "Si 4.430 8.651 19.884", "Si 0.017 2.344 19.826", "Si 2.206 5.511 19.882", "Si -0.011 -0.008 19.879", "Si 2.221 3.157 19.867", "Si 4.428 6.295 19.880", "Si 3.306 0.012 21.800", "Si 5.557 3.129 21.736", "Si 1.096 6.296 21.808", "Si 1.089 8.650 21.812", "Si 3.303 2.361 21.796", "Si 5.543 5.515 21.803", "Si -0.021 0.000 23.736", "Si 2.143 3.132 23.740", "Si 4.422 6.358 23.742", "Si 4.420 8.708 23.736", "Si -0.074 2.348 23.733", "Si 2.195 5.512 23.741", "Si 1.094 8.645 25.652", "Si 3.304 2.358 25.667", "Si 5.542 5.510 25.661", "Si 3.292 0.019 25.661", "Si 5.530 3.144 25.704", "Si 1.079 6.302 25.659", "Ge 4.391 8.676 27.637", "Ge -0.032 2.371 27.685", "Ge 2.166 5.534 27.643", "Ge 0.010 -0.027 27.641", "Ge 2.240 3.136 27.655", "Ge 4.449 6.276 27.645", "Ge 3.337 -0.010 29.701", "Ge 5.560 3.135 29.728", "Ge 1.112 6.276 29.706", "Ge 1.068 8.666 29.704", "Ge 3.295 2.381 29.714", "Ge 5.510 5.525 29.705", "Ge 0.002 -0.009 31.754", "Ge 2.228 3.135 31.761", "Ge 4.446 6.278 31.755", "Ge 4.404 8.666 31.752", "Ge -0.037 2.378 31.769", "Ge 2.180 5.522 31.755", "Ge 1.072 8.665 33.802", "Ge 3.297 2.378 33.808", "Ge 5.516 5.523 33.803", "Ge 3.337 -0.009 33.802", "Ge 5.561 3.136 33.812", "Ge 1.114 6.278 33.804", "Ge 4.407 8.665 35.851", "Ge -0.037 2.379 35.857", "Ge 2.184 5.522 35.852", "Ge 0.004 -0.009 35.851", "Ge 2.228 3.134 35.855", "Ge 4.449 6.278 35.852", "Ge 3.339 -0.009 37.899", "Ge 5.562 3.135 37.904", "Ge 1.116 6.278 37.900", "Ge 1.074 8.665 37.899", "Ge 3.297 2.378 37.902", "Ge 5.518 5.522 37.900", "Ge 0.006 -0.009 39.947", "Ge 2.228 3.135 39.949", "Ge 4.450 6.278 39.948", "Ge 4.408 8.665 39.947", "Ge -0.036 2.378 39.950", "Ge 2.185 5.522 39.948", "Ge 1.075 8.665 41.995", "Ge 3.298 2.378 41.996", "Ge 5.520 5.522 41.996", "Ge 3.340 -0.009 41.995", "Ge 5.563 3.134 41.997", "Ge 1.117 6.278 41.996", "Ge 4.410 8.665 44.043", "Ge -0.035 2.378 44.044", "Ge 2.187 5.521 44.043", "Ge 0.007 -0.009 44.043", "Ge 2.230 3.134 44.044", "Ge 4.452 6.278 44.043", "Ge 3.342 -0.009 46.091", "Ge 5.564 3.134 46.092", "Ge 1.119 6.278 46.091", "Ge 1.077 8.665 46.090", "Ge 3.299 2.378 46.091", "Ge 5.522 5.521 46.091", "Ge 0.008 -0.009 48.138", "Ge 2.231 3.134 48.139", "Ge 4.454 6.278 48.138", "Ge 4.412 8.665 48.138", "Ge -0.034 2.378 48.139", "Ge 2.189 5.521 48.138", "Ge 1.078 8.665 50.185", "Ge 3.301 2.378 50.185", "Ge 5.523 5.521 50.185", "Ge 3.343 -0.009 50.185", "Ge 5.566 3.134 50.185", "Ge 1.121 6.277 50.185", "Ge 4.411 8.666 52.234", "Ge -0.034 2.379 52.234", "Ge 2.188 5.523 52.234", "Ge 0.012 -0.011 52.234", "Ge 2.235 3.132 52.234", "Ge 4.457 6.276 52.234", "Ge 3.353 -0.015 54.292", "Ge 5.576 3.128 54.292", "Ge 1.130 6.271 54.292", "Ge 1.071 8.670 54.291", "Ge 3.294 2.384 54.291", "Ge 5.517 5.527 54.292", "Cu 4.409 3.943 23.681"]}, "notes_on_the_results": {"warnings": ["At the interface r²SCAN puts Cu 0.26 eV lower in place of Ge, so the main values aren't those of its lowest site.", "Inside Ge, r²SCAN puts Cu 0.83 eV lower in place of Ge, so the main value from there isn't counted from its lowest site.", "In r²SCAN Cu lies lower inside Ge than on any site that was found at the interface."]}, "run_times": ["r²SCAN relaxation in our DFT code, 46 runs (168 to 169 atoms): 146 to 631 s each on 16 vCPUs (AMD EPYC, Intel Xeon).", "search of the dopant's sites with the learned potential PET-MAD (168 atoms): 472 s on 16 vCPUs (AMD EPYC).", "r²SCAN single point in our DFT code, 24 runs (2 to 169 atoms): 4 to 400 s each on 16 vCPUs (AMD EPYC).", "r²SCAN relaxation in our DFT code, 10 runs (169 to 337 atoms): 156 to 648 s each on 32 vCPUs (AMD EPYC).", "r²SCAN single point in our DFT code, 15 runs (168 to 337 atoms): 218 to 1,032 s each on 32 vCPUs (AMD EPYC).", "HSE06 single point in our DFT code, 6 runs (168 to 169 atoms): 178 to 294 s each on 60 vCPUs (AMD EPYC, Intel Xeon).", "HSE06 single point in our DFT code, 6 runs (168 to 169 atoms): 98 to 165 s each on 32 vCPUs (AMD EPYC).", "HSE06 single point in our DFT code (2 atoms): 10 s on 16 vCPUs (AMD EPYC).", "r²SCAN band edges of a bulk crystal in our DFT code, 4 runs (2 atoms): 4 to 11 s each on 16 vCPUs (AMD EPYC).", "HSE06 band edges of a bulk crystal in our DFT code, 2 runs (2 atoms): 6 to 9 s each on 16 vCPUs (AMD EPYC)."]}